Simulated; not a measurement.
{"fragment": "SiH2CH3", "formula": "SiCH5", "covered_by": "PF3*, 2 in the cell, or 1.8 a nm²", "face": "CoSi₂(111)", "about": "Part of a network of reactions for the thermal atomic layer deposition of CoSi2 on itself. The slab was cut from the crystal at rev-vdW-DF2's lattice (a = 5.349 Å), and is 10.7 Å thick, with its lowest 50% of atoms held and Si outermost. In rev-vdW-DF2 it had the lowest surface energy of 18 endings of 9 low-index faces that aren't polar, each in its smallest cell, at chemical potentials midway between those of the film's equilibria with its two neighbouring solids. In rev-vdW-DF2's tests of this slab with Cl, CO and an adatom, a finer k-mesh than the energies' moved an energy of adsorption by up to 0.02 eV (1.6%), a wider cell (where the site was the same) by 0.01 eV (1.2%), and more held layers by 0.09 eV (7.5%), where the percentages are of those energies' mean size.", "method": "Plane-wave PAW DFT in our DFT code. rev-vdW-DF2 made the structures and vibrations, from starts that learned potentials proposed, and r²SCAN+rVV10, optB88-vdW and RPBE are single points on those structures. optB88-vdW is close kin to rev-vdW-DF2, so their agreement shows little. RPBE has no dispersion, so it binds large fragments too weakly, to the slab and to each other. A star marks what is adsorbed. Energies are electronic, with no zero-point energy unless they say so. PET-MAD ran with D3 dispersion. The slab is Co36Si72, with its lowest 54 atoms held, in a cell of 1.12 nm² by 27.5 Å, with a dipole correction. Its k-mesh is 2×2 shifted for structures and 3×3 shifted for energies, which are extrapolated from a Gaussian smearing of 0.2 eV. Each energy had a search for lower electronic states. rev-vdW-DF2's also tested for a magnet, and the other methods have spin only where it found one. In a bond or a structure the slab's atoms are marked (s) and the layer's (l), and z is from the slab's highest atom under the layer alone. Atoms count as bonded within 1.22 times the sum of their covalent radii plus 0.1 Å, and hollows of different stacking aren't told apart. Wavenumbers are with the slab held still, so by the reduced mass the stretch of a bond to one of its atoms is too low, by up to about half where that atom is much the lighter. The layer is held still too, so the stretch of a heavy atom's bond to one of its light atoms can be several times too low. The layer's copies are spectators, and whatever the equation names is added to them. Every structure has that same count, which stay whole on the slab but are arranged anew, and its energy is taken against the layer alone, as its own search arranged it, which needn't be the lowest way. What is added can squeeze the spectators into the rest of a small cell, which can cost more than on a wide face at this coverage. Only a metal atom that is added, bare or in a complex, may bond to spectators, and not if one of its ligands is their like. Any other bond to one counts as another species, and so as another step. Whether such a layer would form, or last at a process's temperature, isn't tested here.", "the_layer_alone_in_rev-vdW-DF2": {"copies_by_their_bonds": {"P to 1 Co": 2}}, "known_errors": ["Against 9 binding energies of H, O and small molecules on Ru, Rh and Ir, derived from measurements, the mean absolute error was 0.33 eV (29% of the mean size) in rev-vdW-DF2, 0.49 (43%) in r²SCAN+rVV10, 0.33 (29%) in optB88-vdW and 0.29 (25%) in RPBE. In rev-vdW-DF2, all of them were too strong. RPBE's error is mostly that of NH₃ and two alkanes, which it binds too weakly or not at all. In rev-vdW-DF2, 7 differences between them of over 0.2 eV (0.61 on average) were 25% off, and 100% had the right sign. So rev-vdW-DF2 missed our pass mark (0.2 eV and 25%, with differences under 50% off and 85% right in sign). Trends between faces are barely tested. No measured case had a halogen, a precursor or a large ligand, or was on Mo or a compound.", "That check is of clean faces. Among spectators only two values were checked, water's binding among O on Ru and CO's barrier to burning among O on Rh (with 0.44 of a layer, against the measured 0.5), and the mean absolute error was 0.18 eV (20% of the mean size) in rev-vdW-DF2, 0.33 (37%) in r²SCAN+rVV10, 0.18 (21%) in optB88-vdW and 0.27 (30%) in RPBE. These are too few for a pass.", "A lower arrangement may exist. A fragment that is no step's reactant has seldom had such a start.", "Of 161 random states and tops on covered faces, a search twice as long from another seed found one lower by over 0.1 eV for 29 (18%), by 1.12 eV at most, and only a higher one for 25. It found one for 1 of the 2 that had none.", "In 14 random cases with no spin in the narrower cells, VASP's r²SCAN+rVV10 gave the saddles' heights over their two ends within 0.008 eV of this program's on average (1.0% of their mean size), and 0.04 eV at worst."], "search": "The learned potential PET-MAD relaxed 65 starts, and then 32 changes to the lowest. Some were set aside, as it broke up (3 starts); a spectator broke up (1 start). Another learned potential relaxed the lowest again. DFT relaxed 5 of the proposed structures.", "reaction": "CH4(g) + SiH4(g) → SiH2CH3* + 1.5 H2(g)", "its_energy_eV": {"covered": {"rev-vdW-DF2": -0.61, "r²SCAN+rVV10": -0.85, "optB88-vdW": -0.51, "RPBE": 0.06, "range": "0.91 eV, 179% of their mean size (0.34 eV without RPBE)", "signs": "differ, but only by RPBE's"}, "clean": {"rev-vdW-DF2": -0.63, "r²SCAN+rVV10": -0.75, "optB88-vdW": -0.58, "RPBE": 0.01}}, "rise_from_the_clean_face_eV": {"rev-vdW-DF2": 0.03, "r²SCAN+rVV10": -0.1, "optB88-vdW": 0.07, "RPBE": 0.05, "range": "0.17 eV, of values near zero (0.17 eV without RPBE)", "signs": "differ"}, "in_rev-vdW-DF2": {"bonded": "Si to 1 Co and 1 Si; H to 1 Si", "bonded_on_the_clean_face": "Si to 1 Co and 1 Si", "bonds_to_the_slab_Å": {"Si5–Co(s)": [2.26], "Si5–Si(s)": [2.49], "H6–Si(s)": [1.71]}, "own_bonds_Å": {"C1–H2": 1.1, "C1–H3": 1.1, "C1–H4": 1.1, "C1–Si5": 1.88, "Si5–H6": 1.68, "Si5–H7": 1.5}, "bader_charge_e": -0.08, "bader_charges_e": {"C1": -0.72, "H2": 0.03, "H3": 0.03, "H4": 0.03, "Si5": 1.86, "H6": -0.69, "H7": -0.63}, "work_function_eV": {"the_layer_alone": 5.28, "with_it": 4.84}, "wavenumbers_cm-1": "46 101 154 185 204 273 425 657 684 699 762 865 1150 1229 1390 1395 1400 2086 2935 3009 3031", "to_the_nearest_spectators_Å": ["H6–F(l) 3.15", "H2–F(l) 3.85"], "structure_Å": "C1 0.00 0.00 3.01; H2 -0.77 0.71 2.68; H3 -0.31 -0.45 3.96; H4 0.93 0.57 3.17; Si5 0.30 -1.33 1.71; H6 -1.23 -2.02 1.72; H7 0.91 -2.54 2.37; Co(s) 0.62 -0.97 -0.50; Si(s) -1.35 -2.09 0.02; F(l) -3.85 -3.55 2.57; F(l) -3.86 3.00 2.58"}, "run_times": ["a search for a fragment's layers with the learned potential PET-MAD (144 atoms): 6,274 s on 16 vCPUs (AMD EPYC).", "anneals by molecular dynamics, and relaxations with a learned potential, and not DFT (116 atoms): 152 s on one shared H100.", "relaxations with a learned potential, and not DFT, 2 runs (116 to 123 atoms): 1 s each on one shared H100.", "rev-vdW-DF2 relaxation of a slab in our DFT code, 8 runs (116 to 123 atoms): 50 to 201 s each on 16 vCPUs (AMD EPYC, Intel Xeon).", "rev-vdW-DF2 single point on a slab in our DFT code, with a search for lower electronic states, 3 runs (116 to 123 atoms): 21 to 415 s each on 16 vCPUs (AMD EPYC).", "a search for a fragment's poses with the learned potential PET-MAD (115 atoms): 251 s on 16 vCPUs (AMD EPYC).", "a search for a fragment's poses among spectators with the learned potential PET-MAD (123 atoms): 268 s on 16 vCPUs (AMD EPYC).", "r²SCAN+rVV10 single point on a slab in our DFT code, with a search for lower electronic states, 2 runs (116 to 123 atoms): 145 to 209 s each on 16 vCPUs (AMD EPYC).", "optB88-vdW single point on a slab in our DFT code, with a search for lower electronic states, 2 runs (116 to 123 atoms): 100 to 143 s each on 16 vCPUs (AMD EPYC, Intel Xeon).", "RPBE single point on a slab in our DFT code, with a search for lower electronic states, 2 runs (116 to 123 atoms): 51 to 58 s each on 16 vCPUs (AMD EPYC).", "rev-vdW-DF2 force constants of an adsorbate by finite differences in our DFT code, 2 runs (123 atoms): 358 to 394 s each on 16 vCPUs (AMD EPYC)."]}